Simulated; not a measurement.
{"subject": "Diffusion of Ga along the Σ7 (21-30)[0001] symmetric tilt boundary of Ru (hcp)", "series": ["Solutes and the host's own atoms diffusing along the Σ7 (21-30)[0001] symmetric tilt boundary of Ru (hcp), in which the moving element changes", "Diffusion of Ga along grain boundaries of Ru (hcp), in which the boundary changes", "Diffusion of Ga along the Σ7 (21-30)[0001] symmetric tilt boundary of metals, in which the host changes"], "method": "Plane-wave PAW r²SCAN, at a cutoff of 450 eV, with no spin–orbit coupling, zero-point energy, tunnelling or entropy. The periodic cell has 108 sites and one defect, 8.3 Å from its images. Its size is fixed, as are the atoms at its second boundary, 12.2 Å away. The perfect crystal's cell has 96 sites, and meshes that are about as dense. A learned potential proposed the defect's forms and the hops between them, some of several atoms at once, within about 4.5 Å of the boundary. An optimiser of ours then relaxed on r²SCAN's forces the forms that might be lowest, and the forms and saddles of the lowest routes, aiming at 0.03 eV/Å, on 6 k-points and with a Gaussian smearing of 0.25 eV. Those runs had no spin. It passed by those of the host's hops that the potential, corrected by the case's DFT results, put about 0.3 eV or more under their route's top. For some lesser hop it found only a path that stays under the route's top, and no saddle. Hops in which atoms pass from site to site in a ring round the cell were left out. Each relaxed hop was traced from end to end, in steps that move no atom by more than about 1 Å, so a short one may have no points but its ends and its top. No frequencies were calculated. Each energy is a single point on 39 k-points, with a search for lower electronic states, extrapolated from a smearing of 0.15 eV. There the program solves a few k-points and interpolates to the rest, and the search's trials take a coarser mesh. The other methods are such single points on r²SCAN's deciding structures, on 39 k-points, scaled to their own volume of Ru: PBEsol (360 eV, lengths × 0.9954) and RPBE (360 eV, lengths × 1.0116). Lengths, charges and moments are r²SCAN's. A route is a chain of hops that carries Ga on without end, at least partly along the named direction, and its migration barrier is its highest point over that defect's lowest form. A guest and its vacancy or extra atom travel together, within about half the cell's width, so routes on which they part are left out. Each activation energy counts from the lowest state in its own cell, so where the boundary binds the mover it can have a higher one than the crystal and still carry more. An activation energy adds the cost of forming that defect from the lowest state of Ga in the same cell, with the host's atoms taken from or given to the perfect crystal.", "known_errors": "In random cases without a gap, a second search, twice as hard and on another potential, changed the easiest direction's value by 0.03 eV on average (2% of the mean value), and by over 0.1 eV in 4 of 32, and the other direction's by 0.02 eV on average (1% of the mean value), and by over 0.1 eV in 3 of 32. In tests, mostly of metals' grain boundaries, a new search in a cell of about twice the area changed the easiest direction's value by 0.15 eV on average (8% of the mean value), and by over 0.1 eV in 7 of 12, and the other direction's by 0.13 eV on average (6% of the mean value), and by over 0.1 eV in 3 of 11. One ordered boundary or interface at 0 K isn't a real one, which is more disordered and has many routes.", "lab_check": "This sort missed its lab check, of activation energies in metals. Differences between guests in one metal were off by 0.41 eV, or 148% of their measured size. Differences between metals' self-diffusion were off by 0.50 eV, or 54% of their measured size. Most guests' measurements are of the triple product, which includes segregation, and were compared with the route's top over the guest in the perfect crystal. The median of three of our higher-energy boundaries stood for a polycrystal. Each was taken in its easiest direction, though a real polycrystal needs the harder ones too.", "clean_boundary": {"method": "r²SCAN", "crystal": "hcp", "sigma": 7, "disorientation_deg": 21.79, "energy_J_m2": 1.841, "excess_volume_A": 0.29, "work_of_separation_J_m2": 5.22, "roomiest_hole_radius_A": 2.02, "roomiest_hole_radius_in_the_bulk_A": 1.89, "repeat_in_coincidence_cells": 1, "found_by": "A search of 1,330 trials on interatomic potentials, ranked by the learned PET-MAD, varied the grains' slide, the boundary's number of atoms and its repeat, at the crystal's composition. r²SCAN relaxed the lowest candidates, and this is the lowest of those that ended soundly, or the simplest that ties with it."}, "doubts": ["Some of these results are doubtful; see the notes after them."], "in_the_perfect_crystal": [{"defect": "Ga on a site", "searched": {"PET-MAD": {"starts": 5, "forms": 1}, "r²SCAN": {"forms": 1}}, "forms": [{"form": "A", "Ga": {"neighbours_A": {"Ru": [2.67, 2.67, 2.67, 2.67, 2.67, 2.67, 2.73, 2.73, 2.73, 2.73, 2.73, 2.73]}, "next_atom_beyond_those_A": 3.78, "Voronoi_volume_A3": 13.9, "from_the_nearest_Ru_site_A": 0.0, "Bader_charge_e": 0.44}, "over_the_lowest_form_eV": {"r²SCAN": 0.0}}], "lowest_form_over_the_lowest_state_of_Ga_here_eV": {"r²SCAN": 0.0, "PBEsol": 0.0, "RPBE": 0.0}}, {"defect": "Ga in place of Ru, with one Ru vacancy", "searched": {"PET-MAD": {"starts": 40, "forms": 10, "paths": 31}, "r²SCAN": {"forms": 4, "paths": 2, "further_tops_looked_at": 3}}, "forms": [{"form": "A", "Ga": {"neighbours_A": {"Ru": [2.63, 2.63, 2.66, 2.67, 2.7, 2.71, 2.72, 2.73, 2.73, 2.77, 2.77]}, "next_atom_beyond_those_A": 3.73, "Voronoi_volume_A3": 15.1, "from_the_nearest_Ru_site_A": 0.08, "Bader_charge_e": 0.41}, "emptiest_Ru_site_before_it_was_emptied": {"neighbours_A": {"Ru": [2.64, 2.64, 2.64, 2.64, 2.64, 2.64, 2.7, 2.7, 2.7, 2.7, 2.7, 2.7]}, "next_atom_beyond_those_A": 3.78, "Voronoi_volume_A3": 13.5}, "nearest_atom_to_that_site_now_A": 2.56, "Ga_to_that_A": 2.56, "over_the_lowest_form_eV": {"r²SCAN": 0.0}}, {"form": "B", "Ga": {"neighbours_A": {"Ru": [2.64, 2.65, 2.66, 2.66, 2.68, 2.69, 2.69, 2.72, 2.74, 2.76, 2.81]}, "next_atom_beyond_those_A": 3.73, "Voronoi_volume_A3": 15.0, "from_the_nearest_Ru_site_A": 0.06, "Bader_charge_e": 0.39}, "emptiest_Ru_site_before_it_was_emptied": {"neighbours_A": {"Ru": [2.64, 2.64, 2.64, 2.64, 2.64, 2.64, 2.7, 2.7, 2.7, 2.7, 2.7, 2.7]}, "next_atom_beyond_those_A": 3.78, "Voronoi_volume_A3": 13.5}, "nearest_atom_to_that_site_now_A": 2.61, "Ga_to_that_A": 2.65, "over_the_lowest_form_eV": {"r²SCAN": 0.08}}], "lowest_form_over_the_lowest_state_of_Ga_here_eV": {"r²SCAN": 2.5, "PBEsol": 2.69, "RPBE": 2.34}, "main_hops": [{"hop": 1, "between_forms": ["A", "A"], "atoms_that_move_A": [["Ga", 2.48]], "Ga_at_the_top": {"neighbours_A": {"Ru": [2.43, 2.43, 2.43, 2.43]}, "next_atom_beyond_those_A": 2.99, "Voronoi_volume_A3": 17.3, "Bader_charge_e": 0.51}, "top_over_its_two_ends_eV": {"r²SCAN": [0.76, 0.76]}, "top_over_the_lowest_form_eV": {"r²SCAN": 0.76}}, {"hop": 2, "between_forms": ["A", "B"], "atoms_that_move_A": [["Ru", 2.64]], "Ru_at_the_top": {"neighbours_A": {"Ru": [2.43, 2.45, 2.47], "Ga": [2.49]}, "next_atom_beyond_those_A": 2.93, "Voronoi_volume_A3": 17.3, "Bader_charge_e": -0.02}, "top_over_its_two_ends_eV": {"r²SCAN": [2.16, 2.09]}, "top_over_the_lowest_form_eV": {"r²SCAN": 2.16}}], "lowest_route_in_any_direction": {"hops_in_a_repeat": 6, "repeat_A": 4.26, "highest_hop": 2, "migration_barrier_eV": {"r²SCAN": 2.16, "PBEsol": 2.24, "RPBE": 2.02}}}, {"defect": "Ga as an interstitial, or on a site beside an interstitial Ru atom", "not_calculated": "The learned potential put this defect's forms, and any routes that it found, over 1 eV above another's."}], "at_the_boundary": [{"defect": "Ga on a site", "searched": {"PET-MAD": {"starts": 35, "forms": 19}, "r²SCAN": {"forms": 4}}, "forms": [{"form": "A", "Ga": {"height_A": 0.68, "neighbours_A": {"Ru": [2.39, 2.45, 2.53, 2.61, 2.61, 2.62, 2.65, 2.65, 2.77]}, "next_atom_beyond_those_A": 3.22, "Voronoi_volume_A3": 13.9, "from_the_nearest_Ru_site_A": 0.15, "Bader_charge_e": 0.39}, "over_the_lowest_form_eV": {"r²SCAN": 0.0}}, {"form": "B", "Ga": {"height_A": 0.71, "neighbours_A": {"Ru": [2.65, 2.68, 2.72, 2.82, 2.83, 2.9, 2.9, 2.93, 2.93, 3.01, 3.01, 3.21, 3.32]}, "next_atom_beyond_those_A": 3.43, "Voronoi_volume_A3": 16.9, "from_the_nearest_Ru_site_A": 0.31, "Bader_charge_e": 0.45}, "over_the_lowest_form_eV": {"r²SCAN": 0.08}}], "lowest_form_over_the_lowest_state_of_Ga_here_eV": {"r²SCAN": 0.0, "PBEsol": 0.0, "RPBE": 0.0}}, {"defect": "Ga in place of Ru, with one Ru vacancy", "searched": {"PET-MAD": {"starts": 292, "forms": 271, "paths": 526}, "r²SCAN": {"forms": 23, "paths": 15, "further_tops_looked_at": 9}}, "forms": [{"form": "A", "Ga": {"height_A": 0.7, "neighbours_A": {"Ru": [2.36, 2.4, 2.48, 2.58, 2.58, 2.61, 2.61, 2.66, 2.76]}, "next_atom_beyond_those_A": 3.22, "Voronoi_volume_A3": 13.5, "from_the_nearest_Ru_site_A": 0.15, "Bader_charge_e": 0.41}, "emptiest_Ru_site_before_it_was_emptied": {"height_A": 0.61, "neighbours_A": {"Ru": [2.38, 2.41, 2.55, 2.62, 2.62, 2.65, 2.65, 2.69, 2.91, 3.07, 3.07]}, "next_atom_beyond_those_A": 3.51, "Voronoi_volume_A3": 14.0}, "nearest_atom_to_that_site_now_A": 2.11, "Ga_to_that_A": 4.26, "over_the_lowest_form_eV": {"r²SCAN": 0.0}}, {"form": "B", "Ga": {"height_A": 1.35, "neighbours_A": {"Ru": [2.56, 2.61, 2.61, 2.74, 2.74, 2.75, 2.83, 2.83, 2.84, 2.96, 3.24]}, "next_atom_beyond_those_A": 3.71, "Voronoi_volume_A3": 16.6, "from_the_nearest_Ru_site_A": 0.45, "Bader_charge_e": 0.41}, "emptiest_Ru_site_before_it_was_emptied": {"height_A": 0.61, "neighbours_A": {"Ru": [2.38, 2.41, 2.55, 2.62, 2.62, 2.65, 2.65, 2.69, 2.91, 3.07, 3.07]}, "next_atom_beyond_those_A": 3.51, "Voronoi_volume_A3": 14.0}, "nearest_atom_to_that_site_now_A": 1.96, "Ga_to_that_A": 1.96, "over_the_lowest_form_eV": {"r²SCAN": 0.48}}, {"form": "C", "Ga": {"height_A": 0.65, "neighbours_A": {"Ru": [2.37, 2.45, 2.54, 2.59, 2.59, 2.64, 2.69, 2.69, 2.8, 2.99, 2.99]}, "next_atom_beyond_those_A": 3.44, "Voronoi_volume_A3": 13.6, "from_the_nearest_Ru_site_A": 0.05, "Bader_charge_e": 0.42}, "emptiest_Ru_site_before_it_was_emptied": {"height_A": 1.77, "neighbours_A": {"Ru": [2.38, 2.56, 2.58, 2.58, 2.59, 2.6, 2.66, 2.66, 2.75, 2.75, 2.88]}, "next_atom_beyond_those_A": 3.57, "Voronoi_volume_A3": 13.3}, "nearest_atom_to_that_site_now_A": 2.12, "Ga_to_that_A": 4.9, "over_the_lowest_form_eV": {"r²SCAN": 0.6}}, {"form": "D", "Ga": {"height_A": 0.57, "neighbours_A": {"Ru": [2.63, 2.63, 2.63, 2.64, 2.64, 2.66, 2.71, 2.71, 2.78, 2.82, 2.91, 2.92]}, "next_atom_beyond_those_A": 3.65, "Voronoi_volume_A3": 14.2, "from_the_nearest_Ru_site_A": 0.03, "Bader_charge_e": 0.42}, "emptiest_Ru_site_before_it_was_emptied": {"height_A": 0.61, "neighbours_A": {"Ru": [2.38, 2.41, 2.55, 2.62, 2.62, 2.65, 2.65, 2.69, 2.91, 3.07, 3.07]}, "next_atom_beyond_those_A": 3.51, "Voronoi_volume_A3": 14.0}, "nearest_atom_to_that_site_now_A": 2.06, "Ga_to_that_A": 4.64, "over_the_lowest_form_eV": {"r²SCAN": 1.09}}, {"form": "E", "Ga": {"height_A": 0.58, "neighbours_A": {"Ru": [2.6, 2.6, 2.68, 2.7, 2.7, 2.71, 2.74, 2.77, 2.78, 2.81, 2.84]}, "next_atom_beyond_those_A": 3.61, "Voronoi_volume_A3": 15.4, "from_the_nearest_Ru_site_A": 0.1, "Bader_charge_e": 0.38}, "emptiest_Ru_site_before_it_was_emptied": {"height_A": 0.56, "neighbours_A": {"Ru": [2.56, 2.59, 2.61, 2.62, 2.65, 2.65, 2.65, 2.66, 2.66, 2.66, 2.66]}, "next_atom_beyond_those_A": 3.6, "Voronoi_volume_A3": 13.4}, "nearest_atom_to_that_site_now_A": 2.43, "Ga_to_that_A": 2.57, "over_the_lowest_form_eV": {"r²SCAN": 1.53}}, {"form": "F", "Ga": {"height_A": 0.58, "neighbours_A": {"Ru": [2.51, 2.55, 2.56, 2.63, 2.63, 2.65, 2.71, 2.72, 2.76, 2.77]}, "next_atom_beyond_those_A": 3.57, "Voronoi_volume_A3": 15.0, "from_the_nearest_Ru_site_A": 0.08, "Bader_charge_e": 0.39}, "emptiest_Ru_site_before_it_was_emptied": {"height_A": 0.59, "neighbours_A": {"Ru": [2.64, 2.64, 2.64, 2.64, 2.65, 2.66, 2.66, 2.7, 2.71, 2.76, 2.88, 2.91]}, "next_atom_beyond_those_A": 3.68, "Voronoi_volume_A3": 14.0}, "nearest_atom_to_that_site_now_A": 2.57, "Ga_to_that_A": 2.59, "over_the_lowest_form_eV": {"r²SCAN": 1.68}}, {"form": "G", "Ga": {"height_A": 0.53, "neighbours_A": {"Ru": [2.64, 2.64, 2.67, 2.67, 2.68, 2.69, 2.73, 2.73, 2.87, 2.92, 2.97]}, "next_atom_beyond_those_A": 3.63, "Voronoi_volume_A3": 15.8, "from_the_nearest_Ru_site_A": 0.1, "Bader_charge_e": 0.37}, "emptiest_Ru_site_before_it_was_emptied": {"height_A": 2.08, "neighbours_A": {"Ru": [2.64, 2.64, 2.65, 2.65, 2.67, 2.69, 2.71, 2.71, 2.71, 2.74, 2.77, 2.79]}, "next_atom_beyond_those_A": 3.6, "Voronoi_volume_A3": 13.9}, "nearest_atom_to_that_site_now_A": 2.59, "Ga_to_that_A": 2.66, "over_the_lowest_form_eV": {"r²SCAN": 1.95}}], "main_hops": [{"hop": 1, "between_forms": ["C", "B"], "atoms_that_move_A": [["Ru", 2.61], ["Ru", 2.57], ["Ga", 2.0]], "Ga_at_the_top": {"height_A": 0.46, "neighbours_A": {"Ru": [2.5, 2.54, 2.58, 2.59, 2.65, 2.68, 2.73, 2.75, 2.76, 2.81, 2.85]}, "next_atom_beyond_those_A": 3.49, "Voronoi_volume_A3": 14.0, "Bader_charge_e": 0.42}, "top_over_its_two_ends_eV": {"r²SCAN": [1.33, 1.46]}, "top_over_the_lowest_form_eV": {"r²SCAN": 1.94}}, {"hop": 2, "between_forms": ["F", "E"], "atoms_that_move_A": [["Ga", 2.5]], "Ga_at_the_top": {"height_A": 0.54, "neighbours_A": {"Ru": [2.43, 2.44, 2.46, 2.47]}, "next_atom_beyond_those_A": 2.8, "Voronoi_volume_A3": 16.9, "Bader_charge_e": 0.48}, "top_over_its_two_ends_eV": {"r²SCAN": [0.58, 0.72]}, "top_over_the_lowest_form_eV": {"r²SCAN": 2.26}}, {"hop": 3, "between_forms": ["one that isn't listed", "one that isn't listed"], "atoms_that_move_A": [["Ru", 2.72], ["Ru", 2.42]], "Ru_at_the_top": {"height_A": 0.95, "neighbours_A": {"Ru": [2.46, 2.46, 2.56, 2.69, 2.82, 2.82, 2.94, 2.94], "Ga": [2.51]}, "next_atom_beyond_those_A": 3.25, "Voronoi_volume_A3": 15.5, "Bader_charge_e": -0.08}, "top_over_the_lowest_form_eV": {"r²SCAN": 2.55}}, {"hop": 4, "between_forms": ["one that isn't listed", "one that isn't listed"], "atoms_that_move_A": [["Ru", 2.56], ["Ru", 2.26]], "Ru_at_the_top": {"height_A": 1.77, "neighbours_A": {"Ru": [2.43, 2.47, 2.47, 2.58, 2.69, 2.81, 2.82, 2.84, 2.88]}, "next_atom_beyond_those_A": 3.33, "Voronoi_volume_A3": 15.5, "Bader_charge_e": -0.0}, "top_over_the_lowest_form_eV": {"r²SCAN": 2.58}}, {"hop": 5, "between_forms": ["one that isn't listed", "E"], "atoms_that_move_A": [["Ru", 2.58]], "Ru_at_the_top": {"height_A": 0.22, "neighbours_A": {"Ru": [2.33, 2.36, 2.66, 2.72, 2.85, 2.92], "Ga": [2.54]}, "next_atom_beyond_those_A": 2.99, "Voronoi_volume_A3": 16.0, "Bader_charge_e": -0.06}, "top_over_the_lowest_form_eV": {"r²SCAN": 2.61}}, {"hop": 6, "between_forms": ["G", "D"], "atoms_that_move_A": [["Ru", 2.66], ["Ru", 2.14]], "Ru_at_the_top": {"height_A": 1.77, "neighbours_A": {"Ru": [2.43, 2.47, 2.47, 2.72, 2.83, 2.83, 2.91, 2.91], "Ga": [2.6]}, "next_atom_beyond_those_A": 3.41, "Voronoi_volume_A3": 15.7, "Bader_charge_e": -0.07}, "top_over_its_two_ends_eV": {"r²SCAN": [0.67, 1.53]}, "top_over_the_lowest_form_eV": {"r²SCAN": 2.62}}], "lowest_route_along_[0001]": {"hops_in_a_repeat": 10, "repeat_A": {"[0001]": 4.26, "[4-510]": 0.0}, "highest_hop": 1, "migration_barrier_eV": {"r²SCAN": 1.94, "PBEsol": 2.02, "RPBE": 1.78}}, "lowest_route_along_[4-510]": {"hops_in_a_repeat": 16, "repeat_A": {"[0001]": 0.0, "[4-510]": 7.15}, "highest_hop": 6, "migration_barrier_eV": {"r²SCAN": 2.62, "PBEsol": 2.77, "RPBE": 2.4}}}, {"defect": "Ga as an interstitial, or on a site beside an interstitial Ru atom", "searched": {"PET-MAD": {"starts": 208, "forms": 113, "paths": 1232}, "r²SCAN": {"forms": 30, "paths": 17, "further_tops_looked_at": 23}}, "forms": [{"form": "A", "Ga": {"height_A": 0.69, "neighbours_A": {"Ru": [2.26, 2.32, 2.45, 2.53, 2.53, 2.6, 2.61, 2.61, 2.64]}, "next_atom_beyond_those_A": 3.41, "Voronoi_volume_A3": 12.5, "from_the_nearest_Ru_site_A": 1.7, "Bader_charge_e": 0.35}, "over_the_lowest_form_eV": {"r²SCAN": 0.0}}, {"form": "B", "Ga": {"height_A": 0.7, "neighbours_A": {"Ru": [2.26, 2.32, 2.44, 2.53, 2.54, 2.61, 2.62, 2.65, 2.68]}, "next_atom_beyond_those_A": 3.38, "Voronoi_volume_A3": 12.7, "from_the_nearest_Ru_site_A": 1.71, "Bader_charge_e": 0.35}, "host_atoms_well_off_their_sites": 1, "over_the_lowest_form_eV": {"r²SCAN": 0.01}}, {"form": "C", "Ga": {"height_A": 1.86, "neighbours_A": {"Ru": [2.26, 2.33, 2.47, 2.5, 2.57, 2.58, 2.62, 2.66, 2.75]}, "next_atom_beyond_those_A": 3.36, "Voronoi_volume_A3": 13.0, "from_the_nearest_Ru_site_A": 0.88, "Bader_charge_e": 0.36}, "Ru_atom_farthest_off_a_site": {"height_A": 0.4, "neighbours_A": {"Ga": [2.26], "Ru": [2.5, 2.51, 2.56, 2.59, 2.6, 2.63, 2.63, 2.71]}, "next_atom_beyond_those_A": 3.31, "Voronoi_volume_A3": 13.9, "from_the_nearest_Ru_site_A": 1.4}, "Ga_to_that_A": 2.26, "host_atoms_well_off_their_sites": 1, "over_the_lowest_form_eV": {"r²SCAN": 0.02}}, {"form": "D", "Ga": {"height_A": 1.5, "neighbours_A": {"Ru": [2.37, 2.5, 2.54, 2.56, 2.57, 2.71, 2.71, 2.77, 2.77, 2.97]}, "next_atom_beyond_those_A": 3.46, "Voronoi_volume_A3": 14.2, "from_the_nearest_Ru_site_A": 0.49, "Bader_charge_e": 0.41}, "Ru_atom_farthest_off_a_site": {"height_A": 0.53, "neighbours_A": {"Ru": [2.26, 2.37, 2.54, 2.57, 2.8, 2.81], "Ga": [2.37]}, "next_atom_beyond_those_A": 2.89, "Voronoi_volume_A3": 14.3, "from_the_nearest_Ru_site_A": 1.36}, "Ga_to_that_A": 2.37, "host_atoms_well_off_their_sites": 2, "over_the_lowest_form_eV": {"r²SCAN": 0.21}}, {"form": "E", "Ga": {"height_A": 2.31, "neighbours_A": {"Ru": [2.52, 2.55, 2.61, 2.64, 2.71, 2.71, 2.74, 2.86, 2.94, 2.98, 3.18]}, "next_atom_beyond_those_A": 3.62, "Voronoi_volume_A3": 15.6, "from_the_nearest_Ru_site_A": 0.16, "Bader_charge_e": 0.4}, "Ru_atom_farthest_off_a_site": {"height_A": 0.46, "neighbours_A": {"Ru": [2.16, 2.48, 2.54, 2.57, 2.58, 2.59, 2.65, 2.66, 2.71]}, "next_atom_beyond_those_A": 3.45, "Voronoi_volume_A3": 13.6, "from_the_nearest_Ru_site_A": 1.46}, "Ga_to_that_A": 3.74, "host_atoms_well_off_their_sites": 2, "over_the_lowest_form_eV": {"r²SCAN": 0.37}}, {"form": "F", "Ga": {"height_A": 0.91, "neighbours_A": {"Ru": [2.59, 2.6, 2.69, 2.69, 2.69, 2.69, 2.72, 2.72, 2.78, 2.8, 2.83, 3.12]}, "next_atom_beyond_those_A": 3.54, "Voronoi_volume_A3": 14.7, "from_the_nearest_Ru_site_A": 0.13, "Bader_charge_e": 0.43}, "Ru_atom_farthest_off_a_site": {"height_A": 0.49, "neighbours_A": {"Ru": [2.14, 2.48, 2.57, 2.58, 2.58, 2.61, 2.61, 2.66], "Ga": [2.59]}, "next_atom_beyond_those_A": 3.44, "Voronoi_volume_A3": 13.2, "from_the_nearest_Ru_site_A": 1.49}, "Ga_to_that_A": 2.59, "host_atoms_well_off_their_sites": 1, "over_the_lowest_form_eV": {"r²SCAN": 0.64}}, {"form": "G", "Ga": {"height_A": 1.51, "neighbours_A": {"Ru": [2.42, 2.48, 2.53, 2.55, 2.6, 2.7, 2.73, 2.83, 2.86, 2.95]}, "next_atom_beyond_those_A": 3.48, "Voronoi_volume_A3": 15.1, "from_the_nearest_Ru_site_A": 0.53, "Bader_charge_e": 0.39}, "Ru_atom_farthest_off_a_site": {"height_A": 0.56, "neighbours_A": {"Ru": [2.18, 2.48, 2.52, 2.61, 2.61, 2.65, 2.71], "Ga": [2.53]}, "next_atom_beyond_those_A": 3.31, "Voronoi_volume_A3": 14.9, "from_the_nearest_Ru_site_A": 1.56}, "Ga_to_that_A": 2.53, "host_atoms_well_off_their_sites": 3, "over_the_lowest_form_eV": {"r²SCAN": 2.65}}], "main_hops": [{"hop": 1, "between_forms": ["E", "one that isn't listed"], "atoms_that_move_A": [["Ru", 1.6], ["Ru", 0.94]], "Ru_at_the_top": {"height_A": 1.79, "neighbours_A": {"Ru": [2.37, 2.39, 2.45, 2.51, 2.6, 2.7, 2.75], "Ga": [2.43]}, "next_atom_beyond_those_A": 3.37, "Voronoi_volume_A3": 14.4, "Bader_charge_e": -0.05}, "top_over_the_lowest_form_eV": {"r²SCAN": 0.94}}, {"hop": 2, "between_forms": ["C", "E"], "atoms_that_move_A": [["Ru", 2.4], ["Ga", 2.38], ["Ru", 1.48]], "Ga_at_the_top": {"height_A": 1.88, "neighbours_A": {"Ru": [2.34, 2.36, 2.45, 2.46, 2.49, 2.7, 2.88]}, "next_atom_beyond_those_A": 3.08, "Voronoi_volume_A3": 14.4, "Bader_charge_e": 0.42}, "top_over_its_two_ends_eV": {"r²SCAN": [1.03, 0.68]}, "top_over_the_lowest_form_eV": {"r²SCAN": 1.05}}, {"hop": 3, "between_forms": ["F", "G"], "atoms_that_move_A": [["Ga", 2.45], ["Ru", 2.08], ["Ru", 1.26]], "Ga_at_the_top": {"height_A": 1.28, "neighbours_A": {"Ru": [2.33, 2.39, 2.52, 2.53, 2.57]}, "next_atom_beyond_those_A": 2.86, "Voronoi_volume_A3": 16.9, "Bader_charge_e": 0.48}, "top_over_its_two_ends_eV": {"r²SCAN": [2.33, 0.31]}, "top_over_the_lowest_form_eV": {"r²SCAN": 2.96}}, {"hop": 4, "between_forms": ["G", "D"], "atoms_that_move_A": [["Ru", 2.67]], "Ru_at_the_top": {"height_A": 0.5, "neighbours_A": {"Ru": [2.18, 2.46, 2.47], "Ga": [2.44]}, "next_atom_beyond_those_A": 2.83, "Voronoi_volume_A3": 16.7, "Bader_charge_e": -0.04}, "top_over_its_two_ends_eV": {"r²SCAN": [0.44, 2.87]}, "top_over_the_lowest_form_eV": {"r²SCAN": 3.09}}], "lowest_route_along_[0001]": {"hops_in_a_repeat": 6, "repeat_A": {"[0001]": 4.26, "[4-510]": 0.0}, "highest_hop": 2, "migration_barrier_eV": {"r²SCAN": 1.05, "PBEsol": 1.17, "RPBE": 0.95}}, "lowest_route_along_[4-510]": {"hops_in_a_repeat": 13, "repeat_A": {"[0001]": 0.0, "[4-510]": 7.15}, "highest_hop": 4, "migration_barrier_eV": {"r²SCAN": 3.09, "PBEsol": 3.45, "RPBE": 2.88}}}], "result": {"in the perfect crystal": {"carried_in_r²SCAN_by": "Ga in place of Ru, with one Ru vacancy", "activation_energy_eV": {"r²SCAN": 4.66, "PBEsol": 4.93, "RPBE": 4.35}}, "along [0001]": {"carried_in_r²SCAN_by": "Ga as an interstitial, or on a site beside an interstitial Ru atom", "activation_energy_eV": {"r²SCAN": 2.39, "PBEsol": 2.6, "RPBE": 2.27}}, "along [4-510]": {"carried_in_r²SCAN_by": "Ga in place of Ru, with one Ru vacancy", "activation_energy_eV": {"r²SCAN": 3.4, "PBEsol": 3.68, "RPBE": 3.17}}, "segregation_energy_eV_negative_if_bound": {"r²SCAN": -0.88, "PBEsol": -0.96, "RPBE": -0.81}, "easiest_top_over_the_lowest_state_in_the_perfect_crystal_eV": {"r²SCAN": 1.52, "PBEsol": 1.64, "RPBE": 1.45}, "easiest_direction_less_the_perfect_crystal_eV": {"r²SCAN": -2.27, "PBEsol": -2.33, "RPBE": -2.09}, "agreement": "The methods agree on the sign. In r²SCAN, PBEsol and RPBE the activation energy is lower along the boundary. They span 0.24 eV, or 10% of the largest.", "with_the_segregation_energy_counted": {"about": "That difference plus the segregation energy is the change in the activation energy of the flux of Ga, while it's dilute and in equilibrium with the perfect crystal. A strongly bound one soon fills its sites, and then gains less.", "easiest_direction_less_the_perfect_crystal_eV": {"r²SCAN": -3.15, "PBEsol": -3.29, "RPBE": -2.9}, "agreement": "The methods agree on the sign. In r²SCAN, PBEsol and RPBE that flux has a lower activation energy along the boundary. They span 0.39 eV, or 12% of the largest."}, "log10_rates": {"about": "The common logarithm of (kT/h) exp(−E/kT), per second, with that activation energy as E. The prefactor is assumed, and entropies and correlation are left out, so it may be off by a few powers of ten.", "at_100_C": {"easiest direction": {"r²SCAN": -19.4, "PBEsol": -22.2, "RPBE": -17.8, "spread": 4.4}, "perfect crystal": {"r²SCAN": -50.0, "PBEsol": -53.7, "RPBE": -45.9, "spread": 7.8}}, "at_400_C": {"easiest direction": {"r²SCAN": -4.7, "PBEsol": -6.3, "RPBE": -3.8, "spread": 2.5}, "perfect crystal": {"r²SCAN": -21.7, "PBEsol": -23.8, "RPBE": -19.4, "spread": 4.4}}}}, "structures": {"of": "Ga as an interstitial, or on a site beside an interstitial Ru atom, at the boundary, relaxed in r²SCAN", "cell_A": [[4.2623, 7.1544, 0.0], [-4.2623, 7.1544, 0.0], [0.0, 0.0, 24.4834]], "boundary_at_z_A": 12.24, "symbols": "Ru Ru Ru Ru Ru Ru Ru Ru Ru Ru Ru Ru Ru Ru Ru Ru Ru Ru Ru Ru Ru Ru Ru Ru Ru Ru Ru Ru Ru Ru Ru Ru Ru Ru Ru Ru Ru Ru Ru Ru Ru Ru Ru Ru Ru Ru Ru Ru Ru Ru Ru Ru Ru Ru Ru Ru Ru Ru Ru Ru Ru Ru Ru Ru Ru Ru Ru Ru Ru Ru Ru Ru Ru Ru Ru Ru Ru Ru Ru Ru Ru Ru Ru Ru Ru Ru Ru Ru Ru Ru Ru Ru Ru Ru Ru Ru Ru Ru Ru Ru Ru Ru Ru Ru Ru Ru Ru Ru Ga", "lowest_form_A": [[1.07, 2.71, 0.56], [3.2, 4.31, 0.59], [1.07, 0.13, 0.99], [3.2, 1.68, 1.77], [1.07, 2.33, 22.51], [3.2, 6.45, 23.43], [1.07, 4.99, 23.68], [3.2, 1.66, 23.88], [1.07, 9.87, 0.56], [3.2, 11.46, 0.59], [1.07, 7.28, 0.99], [3.2, 8.84, 1.77], [1.07, 9.48, 22.51], [3.2, 13.6, 23.43], [1.07, 12.14, 23.68], [3.2, 8.81, 23.88], [1.07, 4.82, 2.05], [3.2, 6.3, 2.32], [1.06, 2.23, 3.11], [3.2, 3.79, 3.28], [1.07, 6.84, 3.8], [3.2, 1.2, 4.25], [1.06, 4.29, 4.74], [3.2, 5.83, 5.0], [1.06, 1.72, 5.69], [3.2, 3.26, 5.94], [1.06, 6.34, 6.48], [3.2, 0.72, 6.8], [1.06, 3.78, 7.4], [3.2, 5.32, 7.64], [1.05, 1.23, 8.32], [3.2, 2.74, 8.62], [1.08, 5.82, 9.07], [3.2, 0.22, 9.31], [1.07, 3.24, 10.1], [3.2, 4.76, 10.22], [0.96, 0.71, 11.09], [3.2, 2.22, 11.36], [1.17, 5.45, 11.62], [3.2, 4.4, 12.84], [1.07, 2.83, 12.84], [3.2, 6.99, 13.28], [1.1, 5.44, 14.04], [3.2, 2.34, 14.39], [1.03, 0.86, 14.71], [3.2, 4.92, 15.42], [1.06, 3.38, 15.59], [3.2, 0.34, 16.27], [1.07, 5.95, 16.57], [3.2, 2.86, 17.06], [1.06, 1.33, 17.34], [3.2, 5.43, 18.02], [1.06, 3.9, 18.27], [3.2, 0.82, 18.83], [1.07, 6.45, 19.2], [3.2, 3.38, 19.72], [1.06, 1.84, 19.95], [3.2, 5.92, 20.67], [1.06, 4.39, 20.94], [3.2, 1.32, 21.38], [1.07, 6.96, 21.82], [3.2, 3.9, 22.41], [1.07, 11.97, 2.05], [3.2, 13.45, 2.32], [1.07, 9.39, 3.11], [3.2, 10.94, 3.28], [1.06, 14.0, 3.8], [3.2, 8.35, 4.26], [1.07, 11.44, 4.74], [3.2, 12.98, 4.99], [1.07, 8.88, 5.69], [3.2, 10.41, 5.94], [1.07, 13.49, 6.48], [3.2, 7.86, 6.86], [1.07, 10.93, 7.4], [3.2, 12.47, 7.64], [1.08, 8.38, 8.32], [3.2, 9.89, 8.61], [1.06, 12.98, 9.07], [3.2, 7.33, 9.47], [1.06, 10.4, 10.1], [3.2, 11.88, 10.21], [1.17, 7.87, 11.09], [3.2, 9.4, 11.38], [0.96, 12.6, 11.62], [3.2, 11.62, 12.82], [1.06, 9.98, 12.84], [3.2, 14.13, 13.8], [1.04, 12.6, 14.04], [3.2, 9.51, 14.34], [1.1, 8.01, 14.71], [3.2, 12.08, 15.4], [1.08, 10.54, 15.59], [3.2, 7.46, 16.15], [1.06, 13.11, 16.57], [3.2, 10.01, 17.07], [1.08, 8.48, 17.34], [3.2, 12.59, 18.03], [1.07, 11.05, 18.27], [3.2, 7.97, 18.8], [1.06, 13.6, 19.2], [3.2, 10.53, 19.72], [1.07, 9.0, 19.95], [3.2, 13.07, 20.67], [1.07, 11.54, 20.94], [3.2, 8.47, 21.37], [1.07, 14.11, 21.82], [3.2, 11.05, 22.42], [3.2, -0.38, 11.55]], "top_of_the_easiest_route_A": [[1.07, 2.71, 0.56], [3.2, 4.31, 0.59], [1.07, 0.13, 0.99], [3.2, 1.68, 1.77], [1.07, 2.33, 22.51], [3.2, 6.45, 23.43], [1.07, 4.99, 23.68], [3.2, 1.66, 23.88], [1.07, 9.87, 0.56], [3.2, 11.46, 0.59], [1.07, 7.28, 0.99], [3.2, 8.84, 1.77], [1.07, 9.48, 22.51], [3.2, 13.6, 23.43], [1.07, 12.14, 23.68], [3.2, 8.81, 23.88], [1.07, 4.82, 2.05], [3.2, 6.3, 2.32], [1.07, 2.24, 3.1], [3.2, 3.79, 3.27], [1.07, 6.85, 3.8], [3.2, 1.22, 4.25], [1.07, 4.31, 4.74], [3.2, 5.84, 5.0], [1.07, 1.75, 5.68], [3.2, 3.28, 5.94], [1.07, 6.36, 6.47], [3.2, 0.73, 6.82], [1.07, 3.8, 7.39], [3.2, 5.34, 7.64], [1.07, 1.24, 8.29], [3.2, 2.76, 8.59], [1.07, 5.88, 9.09], [3.21, 0.25, 9.43], [1.07, 3.3, 10.07], [3.2, 4.83, 10.24], [1.05, 0.81, 10.89], [3.22, 2.27, 11.31], [1.1, 5.37, 11.63], [3.25, 4.38, 12.82], [1.08, 2.82, 12.83], [3.31, 6.86, 12.08], [1.13, 5.26, 14.07], [3.16, 2.34, 14.39], [1.07, 0.73, 14.58], [3.23, 4.87, 15.43], [1.08, 3.32, 15.67], [3.09, 0.29, 16.35], [1.08, 5.93, 16.56], [3.23, 2.83, 17.06], [1.03, 1.32, 17.36], [3.19, 5.42, 18.03], [1.07, 3.89, 18.26], [3.2, 0.81, 18.85], [1.07, 6.43, 19.21], [3.19, 3.36, 19.73], [1.06, 1.83, 19.95], [3.2, 5.9, 20.68], [1.06, 4.39, 20.96], [3.2, 1.32, 21.38], [1.06, 6.95, 21.82], [3.2, 3.89, 22.42], [1.07, 11.97, 2.05], [3.2, 13.46, 2.32], [1.07, 9.4, 3.1], [3.2, 10.95, 3.27], [1.07, 14.01, 3.8], [3.2, 8.37, 4.25], [1.07, 11.46, 4.74], [3.2, 13.0, 5.0], [1.07, 8.9, 5.68], [3.2, 10.44, 5.94], [1.07, 13.51, 6.47], [3.2, 7.88, 6.83], [1.07, 10.96, 7.39], [3.2, 12.49, 7.64], [1.08, 8.39, 8.3], [3.2, 9.92, 8.59], [1.07, 13.03, 9.09], [3.2, 7.39, 9.45], [1.07, 10.42, 10.05], [3.21, 11.99, 10.25], [1.08, 7.92, 10.97], [3.2, 9.45, 11.31], [1.06, 12.44, 11.58], [3.2, 11.58, 12.83], [1.1, 9.94, 12.84], [3.02, 14.0, 11.94], [1.09, 12.71, 13.99], [3.3, 9.57, 14.43], [1.99, 7.59, 13.88], [3.19, 12.04, 15.45], [1.07, 10.48, 15.58], [3.22, 7.42, 16.17], [1.05, 13.03, 16.59], [3.19, 10.0, 17.06], [1.07, 8.46, 17.35], [3.2, 12.57, 18.03], [1.07, 11.04, 18.28], [3.19, 7.94, 18.81], [1.06, 13.58, 19.21], [3.2, 10.51, 19.73], [1.07, 8.97, 19.93], [3.2, 13.06, 20.68], [1.06, 11.54, 20.95], [3.19, 8.47, 21.37], [1.06, 14.11, 21.82], [3.2, 11.05, 22.42], [3.82, -0.01, 14.12]]}, "notes_on_the_results": {"doubts": ["For Ga in place of Ru, with one Ru vacancy, at the boundary: its highest hop along [0001] moves 3 atoms at once, by 7.2 Å in all, in a cell only 8.3 Å wide, so its barrier may depend on that width.", "For Ga as an interstitial, or on a site beside an interstitial Ru atom, at the boundary: in this narrow cell it can travel through its periodic image, by a closed row of displaced atoms or by leaving a part of itself behind, which is no lone defect's route. Such forms, and the hops whose proposed paths do so, were set aside. ", "For Ga as an interstitial, or on a site beside an interstitial Ru atom, at the boundary: its highest hop along [0001] moves 3 atoms at once, by 6.3 Å in all, in a cell only 8.3 Å wide, so its barrier may depend on that width."]}, "run_times": ["search for forms and paths on the learned potential PET-MAD, 34 runs (95 to 109 atoms): 2 to 2,192 s each on 8 vCPUs (AMD EPYC, AMD EPYC 9755, Intel Xeon).", "search for forms and paths on the learned potential PET-MAD, 5 runs (107 to 109 atoms): 41 to 4,951 s each on 16 vCPUs (AMD EPYC, AMD EPYC 9755).", "force constants on the learned potential PET-MAD, from which DFT's optimiser starts, 32 runs (107 to 109 atoms): 30 to 275 s each on 8 vCPUs (AMD EPYC, AMD EPYC 9755, Intel Xeon).", "r²SCAN relaxations of forms, paths and saddles in the DFT code, 39 runs (107 to 109 atoms): 14 to 272 s each on one H100.", "r²SCAN single point, with a search for lower electronic states, in the DFT code, 26 runs (107 to 109 atoms): 35 to 50 s each on one H100.", "PBEsol stresses of the perfect crystal, for its lattice, in the DFT code (2 atoms): 13 s on 16 vCPUs (AMD EPYC).", "PBEsol single point, with a search for lower electronic states, in the DFT code, 14 runs (95 to 109 atoms): 238 to 854 s each on 8 vCPUs (AMD EPYC, AMD EPYC 9755, Intel Xeon).", "RPBE stresses of the perfect crystal, for its lattice, in the DFT code (2 atoms): 13 s on 16 vCPUs (AMD EPYC).", "RPBE single point, with a search for lower electronic states, in the DFT code, 14 runs (95 to 109 atoms): 251 to 860 s each on 8 vCPUs (AMD EPYC, AMD EPYC 9755, Intel Xeon).", "r²SCAN single point, with a search for lower electronic states, in the DFT code (108 atoms): 37 s on one H200.", "r²SCAN relaxations of forms, paths and saddles in the DFT code, 6 runs (95 to 96 atoms): 231 to 788 s each on 8 vCPUs (AMD EPYC 9755).", "r²SCAN single point, with a search for lower electronic states, in the DFT code, 6 runs (95 to 96 atoms): 676 to 1,631 s each on 8 vCPUs (AMD EPYC, AMD EPYC 9755)."]}